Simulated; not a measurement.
{"formula": "La3IrGa3Si2", "space_group": "P-62m", "property": "relaxed structure and formation energy", "method": {"name": "r²SCAN", "program": "dft", "known_error": "On alloys and other crystals with few anions or none in our tests, it missed measured formation enthalpies by 0.05 eV per atom and volumes by 1.5% on average. Its competing phases and elements may have used any of our builds. Put on one zero, their energies agreed within 0.13 meV per atom in nine of ten, but about one magnetic run in fifty ended in another state."}, "notes": ["A learned potential took the relaxation's first steps, and DFT finished it. No distortion of lower symmetry was looked for, except any that an order of spins or orbitals brings, so the crystal may be unstable against one.", "The values with spin–orbit coupling rest on a further run, with no atom moved. All the others leave it out.", "The hull is built from a list of measured and predicted phases of these elements, in the same method. Most of those were relaxed by a learned potential and then loosely by DFT, which in a few left the potential's cell as it was.", "In our tests the cohesive energies of 22 transition metals missed by 0.4 eV per atom on average, and a compound carries its elements' errors in proportion.", "The states at the Fermi level are averaged over about 0.1 eV.", "The formation energy is relative to double hcp La, fcc Ir, α-Ga and diamond Si.", "Our list of phases has no other structure of this formula, so none was compared."], "values": {"formation_energy_eV_per_atom": -0.755, "energy_above_hull_meV_per_atom": 168, "cohesive_energy_eV_per_atom": 4.84, "band_gap_eV": 0.0, "states_at_fermi_level_per_eV_per_atom": 0.27, "unenhanced_sommerfeld_coefficient_mJ_per_K2_per_mol_of_atoms": 0.63, "density_g_per_cm3": 7.34, "volume_Å3_per_atom": 21.99, "magnetic_order": "none", "formation_energy_with_spin_orbit_eV_per_atom": -0.755, "band_gap_with_spin_orbit_eV": 0.0, "states_at_fermi_level_with_spin_orbit_per_eV_per_atom": 0.26, "dimensions_of_bonding": 3, "is_polar": false, "nearest_neighbours_Å": {"Ir–Ga": 2.71, "Ga–Si": 2.9, "La–Ir": 2.97}, "neighbours": {"La": "1 Ir at 2.97 Å, 4 Si at 3.09 Å, 6 Ga (4 at 3.37 and 2 at 3.44 Å) and 4 La at 3.80 Å", "Ir": "6 Ga at 2.71 Å and 3 La at 2.97 Å", "Ga": "2 Ir at 2.71 Å, 2 Ga at 2.80 Å, 2 Si at 2.90 Å and 6 La (4 at 3.37 and 2 at 3.44 Å)", "Si": "3 Ga at 2.90 Å and 6 La at 3.09 Å"}, "lowest_mixture_of_other_formulas": [{"formula": "LaGa2", "space_group": "P6/mmm", "share_of_atoms": 0.5, "formation_energy_eV_per_atom": -0.819, "structure_is_from": "the Materials Project"}, {"formula": "La2IrSi3", "space_group": "P6/mmm", "share_of_atoms": 0.333, "formation_energy_eV_per_atom": -0.992, "structure_is_by_analogy": true}, {"formula": "LaIrSi", "space_group": "P2_13", "share_of_atoms": 0.167, "formation_energy_eV_per_atom": -1.099, "structure_is_from": "the Materials Project"}], "energy_above_that_mixture_meV_per_atom": 168}, "structure": {"cell": {"a": 7.243, "c": 4.356}, "sites": [["La", "3f", 0.4096, 0, 0], ["Ir", "1a", 0, 0, 0], ["Ga", "3g", 0.7769, 0, 0.5], ["Si", "2d", "1/3", "2/3", 0.5]], "relaxed_in": "r²SCAN", "before_relaxation": {"source": "a guess, made by putting other elements into a known structure and scaling its cell", "space_group": "P-62m", "cell": {"a": 7.23, "c": 4.329}, "sites": [["La", "3f", 0.4103, 0, 0], ["Ir", "1a", 0, 0, 0], ["Ga", "3g", 0.7681, 0, 0.5], ["Si", "2d", "1/3", "2/3", 0.5]]}}, "notes_on_the_results": {"notes": ["No lower state came from starting with parallel spins."]}, "run_times": {"relaxation_and_ground_state": ["The learned potential PET-MAD, first guess at the structure, which DFT may not use (9 atoms): 10 s on 4 vCPUs (AMD EPYC).", "r²SCAN single point, 5 runs (9 atoms): from 11 s (200 k-points, light settings) to 27 s (200 k-points, spin-polarised, light settings) on 4 vCPUs (Intel Xeon), summing to 1.9 min.", "r²SCAN relaxation (9 atoms, 225 k-points, 5 steps): 33 s on 4 vCPUs (Intel Xeon).", "r²SCAN single point with band energies (9 atoms, 324 k-points, bands at 116 k-points): 10 s on 16 vCPUs (AMD EPYC).", "r²SCAN single point with density of states (9 atoms, 112 k-points, 896-point k-mesh for the density of states): 31 s on 4 vCPUs (Intel Xeon).", "r²SCAN+SOC single point with density of states (9 atoms, 112 k-points, 896-point k-mesh for the density of states): 27 s on 16 vCPUs (Intel Xeon).", "Together these used 22 vCPU-minutes."]}}